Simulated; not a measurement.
{"formula": "MgCd3Te4", "space_group": "I-42m", "property": "vacancy", "of": {"defect": "Mg vacancy", "charge": 0}, "method": {"name": "r²SCAN+rVV10 supercell, relaxed in a fixed cell", "program": "dft", "known_error": "In 25 pure metals the vacancy's energy was 0.3 eV from the measured one on average and up to 1.1 eV off, and five vacancies other than O's in compounds with a gap were 0.2 to 1.1 eV too low; no alloy or metallic compound was checked, and of magnetic compounds only two oxides, whose O vacancies were 0.3 and 0.9 eV too high."}, "notes": ["It is in a supercell of 64 atoms that repeats every 13.0 Å.", "In the compound the chemical potential of Mg is at most its element's, and wherever it is lower, the vacancy costs less by as much.", "Only the neutral defect was calculated, though in a crystal with a gap a charged one may cost less.", "The values leave out spin–orbit coupling.", "The remaining notes are on the crystal's structure and ground state.", "The gap in r²SCAN+rVV10 is typically 20 to 30% too narrow, by our tests.", "With spin–orbit coupling a gap in r²SCAN+rVV10 is usually too narrow, so it needn't be nearer the real one than the gap without."], "caution": "Some of these results are doubtful; see the notes after them.", "structure": {"cell": {"a": 6.497, "c": 12.993}, "sites": [["Mg", "2a", 0, 0, 0], ["Cd", "2b", 0, 0, 0.5], ["Cd", "4d", 0, 0.5, 0.25], ["Te", "8i", 0.2472, 0.2472, 0.1237]], "relaxed_in": "r²SCAN+rVV10", "starting_structure": "a calculated one from the Alexandria database"}, "values": {"formation_energy_with_its_atom_put_in_its_element_eV": 3.99, "element_as": "hcp Mg (space group P6_3/mmc)", "change_of_net_moment_muB": 0.0}, "ground_state": {"method": "r²SCAN+rVV10", "program": "dft", "energy_above_hull_meV_per_atom": 2, "magnetic_order": "none"}, "notes_on_the_results": {"notes": ["With no atom moved, it would take 4.26 eV in a run without spin, and perhaps far less with spin.", "Relaxing moves the nearest atoms: 4 Te by 0.24 to 0.63 Å inwards. The only distance that shortens by 0.4 Å or more, to under 3.6 Å, is Te–Te, from 4.54 to 2.81 Å.", "The crystal's gap in r²SCAN+rVV10 is 1.64 eV, and the vacancy leaves no level deep in it, and no free electrons or holes. Its empty levels lie down to about 0.3 eV under the conduction band.", "A learned potential (PET-OMat) gave DFT its first guess, and found no other low minimum by pushing the atoms around this vacancy. Two further starting structures for DFT had a new bond between two of the vacancy's anions. One of those gave the lowest form. Also relaxed: the same site from its first guess, 0.01 eV higher (its largest move is Te's 0.27 Å); the same site from a starting structure with bonded anions, 0.04 eV higher (its largest move is Te's 0.87 Å and its shortest new contact is Te–Te at 2.81 Å)."]}, "run_times": {"this_property": ["The learned potential PET-OMat, relaxations of a supercell with a vacancy (63 atoms, 1 defect position): 32 s on 16 vCPUs (AMD EPYC).", "r²SCAN+rVV10 relaxation in a fixed cell, 4 runs (4 k-points): from 29 s (63 atoms, 4 steps) to 46 s (63 atoms, 6 steps) on 16 vCPUs (AMD EPYC), summing to 2.7 min.", "r²SCAN+rVV10 single point, 10 runs (63 atoms): from 28 s (4 k-points) to 1.9 min (16 k-points) on 16 vCPUs (AMD EPYC), summing to 8.6 min.", "r²SCAN+rVV10 single point, 2 runs (8 atoms): 8 s (32 k-points) and 13 s (128 k-points) on 4 vCPUs (AMD EPYC).", "Together these used 3.2 vCPU-hours.", "Its runs, timed or not, include those on the perfect crystal, but not any shared ones behind its element's energy."]}}